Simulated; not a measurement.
{"formula": "NiMoO(PO4)2", "space_group": "Pnma", "property": "magnetic ground state among collinear orders", "method": {"name": "r²SCAN+U (U = 2.4 eV on Ni and 2.7 eV on Mo)", "program": "dft", "known_error": "On oxides and halides with a U in our tests, it told rightly whether a magnet has a net moment or is an antiferromagnet in 158 of 184, missed measured ordered moments by 0.3 μB on average, and gave an order to 10 of 11 that really have none. Its competing phases and elements may have used any of our builds. Put on one zero, their energies agreed within 0.13 meV per atom in nine of ten, but about one magnetic run in fifty ended in another state."}, "notes": ["The moments are spins alone, and a site's is that within a sphere whose radius is about 0.4 of its atom's shortest bond.", "A label such as O5 counts that element's sites, in the structure's order.", "In our tests on oxides of divalent Mn or Ni, the gap in r²SCAN with a U was mostly too narrow, by up to 1.8 eV."], "caution": "Some of these results are doubtful; see the notes after them.", "values": {"magnetic_order": "ferromagnetic", "kind_of_order_is_decided_in_this_method": false, "net_moment_μB_per_formula_unit": 2.0, "magnetisation_T": 0.14, "site_moments_μB": {"Ni": 1.7, "Mo": 0.04, "O5": 0.05}, "list_of_orders": [{"order": "parallel spins", "energy_meV_per_magnetic_atom": 0}, {"order": "spins opposed in none of the Ni–Ni pairs at 3.17 Å, all at 7.72 Å and half at 7.92 Å", "energy_meV_per_magnetic_atom": 0.4}, {"order": "spins opposed in none of the Ni–Ni pairs at 3.17 Å, none at 7.72 Å and half at 7.92 Å", "energy_meV_per_magnetic_atom": 0.4}, {"order": "spins opposed in none of the Ni–Ni pairs at 3.17 Å, none at 7.72 Å and all at 7.92 Å", "energy_meV_per_magnetic_atom": 0.8}, {"order": "spins opposed in all of the Ni–Ni pairs at 3.17 Å, none at 7.72 Å and all at 7.92 Å", "energy_meV_per_magnetic_atom": 3.1}]}, "structure": {"cell": {"a": 13.839, "b": 6.343, "c": 7.721}, "sites": [["Ni", "4a", 0, 0, 0], ["Mo", "4c", 0.1291, 0.25, 0.3582], ["P", "4c", 0.3232, 0.25, 0.3691], ["P", "4c", 0.439, 0.25, 0.8444], ["O", "4c", 0.0255, 0.25, 0.5321], ["O", "4c", 0.0644, 0.25, 0.1632], ["O", "4c", 0.2411, 0.25, 0.5145], ["O", "4c", 0.2452, 0.25, 0.2157], ["O", "4c", 0.4692, 0.25, 0.6562], ["O", "8d", 0.1234, 0.555, 0.3824], ["O", "8d", 0.1201, 0.5486, 0.8684]], "relaxed_in": "r²SCAN+U (U = 2.4 eV on Ni and 2.7 eV on Mo)", "starting_structure": "a calculated one from the Materials Project"}, "ground_state": {"method": "r²SCAN+U", "program": "dft", "energy_above_hull_meV_per_atom": 66}, "notes_on_the_results": {"notes": ["By their coarse meshes of k-points, the list's energies can be several meV off.", "The magnetic order is undecided, since the lowest states are too close to rank with confidence. One of them has opposed spins and no net moment, and the values are for another.", "This is the lowest state found from 14 collinear starts. The list's distances and energies, per Ni, are from rougher runs with fewer k-points, on the structure relaxed from parallel spins. With the full k-points, and relaxed only where that promised a gain, the best other state of short period (spins opposed in none of the pairs at 3.17 Å, none at 7.72 Å and all at 7.92 Å) lies 0.8 meV per Ni higher. An order that turns over less often, as with two layers up and two down, or unevenly, as with one spin in four, lies closer to parallel spins, at +0.4 meV per Ni with the full k-points, but isn't counted as the best other state. In the rougher runs, an opposed order at +1.9 meV per Ni has a gap in r²SCAN+U that is 0.18 eV wider than parallel spins'. The list leaves out further states, from +1.5 up."]}}